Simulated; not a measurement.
{"formula": "Y3Ir7Ga2", "space_group": "R-3m", "property": "relaxed structure and formation energy", "method": {"name": "r²SCAN", "program": "dft", "known_error": "On alloys and other crystals with few anions or none in our tests, it missed measured formation enthalpies by 0.05 eV per atom and volumes by 1.5% on average. Its competing phases and elements may have used any of our builds. Put on one zero, their energies agreed within 0.13 meV per atom in nine of ten, but about one magnetic run in fifty ended in another state."}, "notes": ["A learned potential took the relaxation's first steps, and DFT finished it. No distortion of lower symmetry was looked for, except any that an order of spins or orbitals brings, so the crystal may be unstable against one.", "The values with spin–orbit coupling rest on a further run, with no atom moved. All the others leave it out.", "The hull is built from a list of measured and predicted phases of these elements, in the same method. Most of those were relaxed by a learned potential and then loosely by DFT, which in a few left the potential's cell as it was.", "In our tests the cohesive energies of 22 transition metals missed by 0.4 eV per atom on average, and a compound carries its elements' errors in proportion.", "The states at the Fermi level are averaged over about 0.1 eV.", "A label such as Y1 counts that element's sites, in the structure's order.", "The formation energy is relative to hcp Y (ferromagnetic in r²SCAN, unlike the real metal; the moments lower that metal by about 40 meV per Y atom), fcc Ir and α-Ga.", "Our list of phases has no other structure of this formula, so none was compared."], "values": {"formation_energy_eV_per_atom": -0.814, "energy_above_hull_meV_per_atom": 0, "cohesive_energy_eV_per_atom": 6.47, "band_gap_eV": 0.0, "states_at_fermi_level_per_eV_per_atom": 0.58, "unenhanced_sommerfeld_coefficient_mJ_per_K2_per_mol_of_atoms": 1.36, "density_g_per_cm3": 13.94, "volume_Å3_per_atom": 17.39, "magnetic_order": "none", "formation_energy_with_spin_orbit_eV_per_atom": -0.814, "band_gap_with_spin_orbit_eV": 0.0, "states_at_fermi_level_with_spin_orbit_per_eV_per_atom": 0.61, "dimensions_of_bonding": 3, "is_polar": false, "nearest_neighbours_Å": {"Ir–Ga": 2.52, "Ir–Ir": 2.61, "Y–Ir": 3.08, "Y–Ga": 3.14}, "neighbours": {"Y1": "6 Ga at 3.14 Å, 12 Ir at 3.38 Å and 2 Y at 3.45 Å", "Y2": "12 Ir (6 at 3.08, 3 at 3.10 and 3 at 3.20 Å) and 4 Y (3 at 3.38 and 1 at 3.45 Å)", "Ir1": "6 Ir at 2.61 Å and 6 Y at 3.20 Å [icosahedron]", "Ir2": "2 Ga at 2.52 and 2.57 Å, 5 Ir (1 at 2.61, 2 at 2.66 and 2 at 2.78 Å) and 5 Y (2 at 3.08, 1 at 3.10 and 2 at 3.38 Å) [icosahedron]", "Ga": "6 Ir (3 at 2.52 and 3 at 2.57 Å), 3 Y at 3.14 Å and 3 Ga at 3.14 Å"}, "lowest_mixture_of_other_formulas": [{"formula": "Y2Ir5Ga2", "space_group": "R-3m", "share_of_atoms": 0.75, "formation_energy_eV_per_atom": -0.784, "structure_is_from": "our own calculations"}, {"formula": "YIr2", "space_group": "Fd-3m", "share_of_atoms": 0.25, "formation_energy_eV_per_atom": -0.872, "structure_is_from": "the Materials Project"}], "energy_above_that_mixture_meV_per_atom": -8}, "structure": {"cell": {"a": 5.44, "c": 24.426}, "sites": [["Y", "3a", 0, 0, 0], ["Y", "6c", 0, 0, 0.1412], ["Ir", "3b", 0, 0, 0.5], ["Ir", "18h", 0.1633, 0.8367, 0.2513], ["Ga", "6c", 0, 0, 0.3358]], "relaxed_in": "r²SCAN", "before_relaxation": {"source": "a guess, made by putting other elements into another crystal's structure, and relaxing or resizing it with learned potentials", "space_group": "R-3m", "cell": {"a": 5.423, "c": 24.595}, "sites": [["Y", "3a", 0, 0, 0], ["Y", "6c", 0, 0, 0.1399], ["Ir", "3b", 0, 0, 0.5], ["Ir", "18h", 0.1636, 0.8364, 0.2517], ["Ga", "6c", 0, 0, 0.3357]]}}, "notes_on_the_results": {"notes": ["The relaxed crystal is itself among the listed phases, one built by analogy with a form of Y₃Ni₂Ir₇.", "No lower state came from starting with parallel spins."]}, "run_times": {"relaxation_and_ground_state": ["The learned potential PET-MAD, first guess at the structure, which DFT may not use (12 atoms): 11 s on 4 vCPUs (AMD EPYC).", "r²SCAN single point, 5 runs (12 atoms): from 9 s (196 k-points, light settings) to 23 s (196 k-points, spin-polarised, light settings) on 4 vCPUs (AMD EPYC), summing to 83 s.", "r²SCAN relaxation (12 atoms, 196 k-points, 5 steps): 9 s on 16 vCPUs (AMD EPYC).", "r²SCAN single point with band energies (12 atoms, 196 k-points, bands at 150 k-points): 14 s on 16 vCPUs (AMD EPYC).", "r²SCAN single point with density of states (12 atoms, 108 k-points, 864-point k-mesh for the density of states): 11 s on 16 vCPUs (AMD EPYC).", "r²SCAN+SOC single point with density of states (12 atoms, 108 k-points, 864-point k-mesh for the density of states): 26 s on 16 vCPUs (AMD EPYC).", "Together these used 22 vCPU-minutes."]}}